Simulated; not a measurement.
{"material": "amorphous Al₀.₉La₀.₁O₁.₅ on monolayer MoTe₂", "family": "amorphous insulators on monolayer channels", "design": {"channel": "MoTe2", "host": "Al", "guest": "La", "share": 0.1, "nitrogen": 0}, "what": "one periodic stack of amorphous Al₀.₉La₀.₁O₁.₅ and monolayer MoTe₂, with two interfaces", "formula": "Al59La7Mo12H8O103Te24", "method": "A stack is periodic, with one perfect trigonal prismatic sheet of 12 formula units between the two faces of a film of the insulator. The film was melted and quenched alone by the learned potential PET-MAD, with every mass set to 25 u, and four hydrogens on each face, which extra anions balance (two H₂O in an oxide). Restraints kept it within 21 Å, the anions apart, and each hydrogen on an anion near its face. That potential, with D3's dispersion, laid the sheet on the film and set the stack's height. Then r²SCAN+rVV10 relaxed its atoms for up to about eight steps at Γ, and r²SCAN at one other k-point lined up the sheet and the film's middle by the potentials at their atoms. The insulator's edges are medians over 6 cells of the glass alone, which PET-MAD quenched and r²SCAN relaxed. They are from PBE0 with 1/ε∞ of exact exchange, in one snapshot of PET-MAD's zero-point and 300 K vibrations. The sheet is cut from the 2H crystal, as r²SCAN+rVV10 relaxes that. Its edges are the free sheet's in HSE06, each moved as spin–orbit coupling moves r²SCAN's. The code is our DFT code, but for the crystal, the spin–orbit shifts and the glass's ε∞, which are VASP's.", "check_against_measurements": {"summary": "This method failed its check, against 20 barriers for holes by photoemission on MoS₂ and WS₂ of one or more layers. A change of insulator was 1.31 eV off (root mean square), where 0.5 was allowed and predicting no change gives 1.28. The values were 1.0 eV off, and the worst, one each of TiO₂ and ZnO, 2.5 eV. Three changes of channel on silica were 0.95 eV off, against 0.57. Six conduction edges by internal photoemission were from 0.4 eV too low to 1.4 eV too high. These figures are from before hydrogen was tethered to the anions in the melt. The channel's gap, which the barrier for electrons subtracts, is unchecked, as are the density, the permittivity and the bonds.", "properties": {}}, "caveats": ["The barriers rest on the dipoles of the film's faces, which the potential and the assumed amount of hydrogen set, and the standard errors leave that out. The potential feels no long-range field, and nothing keeps a film unpolarised. So a stack's barriers are for the film's middle, between faces whose own can differ by 2 eV. An insulator that is grown on a sheet may meet it quite differently, and its screening of the sheet's gap isn't included.", "A stack has a gap if r²SCAN gives it over 0.3 eV at its one k-point. The others are averaged in, and the mean is unsound if they are the majority.", "By our own rule, a cell is partly crystallised if its cations' strongest Bragg peak is over half a perfect crystal's. Glassy ones have 0.15 to 0.4 of it, and some lie between.", "The hybrid's gaps of these glasses can miss those of real films by about 2 eV either way. Silica's is 9.9 eV against a measured 8.9 (Afanas'ev and Stesmans, 2000).", "The quick quench leaves defects in some films, such as molecules of water, or silicon with under four anions."], "this_stack": {"electron_barrier_ev": 1.818, "hole_barrier_ev": 3.873, "r2scan_gap_at_one_k_point_ev": 1.521}, "mean_of_all_stacks": {"electron_barrier_ev": 1.752, "hole_barrier_ev": 3.939, "percent_with_a_gap": 100.0}, "partly_crystallised": false, "strongest_bragg_peak_of_the_cations": 0.163, "closest_pair_across_without_hydrogen": {"atoms": "Te–O", "angstrom": 3.17}, "hydrogens_on_no_anion": 0, "oxygens_with_two_or_more_hydrogens": 0, "quench_ps": 13.8, "structure_from_learned_potential": {"lattice_angstrom": [[12.271, 0.0, 0.0], [-6.135, 10.627, 0.0], [0.0, 0.0, 28.13]], "sites_fractional": [["Mo", 0.1691, 0.678, 0.0643], ["Te", 0.8346, 0.3443, 0.0014], ["Te", 0.8349, 0.3438, 0.1291], ["Mo", 0.3345, 0.012, 0.0644], ["Te", 0.0012, 0.6767, 0.0014], ["Te", 0.0035, 0.6788, 0.1289], ["Mo", 0.1693, 0.1779, 0.065], ["Te", 0.835, 0.844, 0.001], ["Te", 0.8353, 0.844, 0.1287], ["Mo", 0.3374, 0.5121, 0.0644], ["Te", 0.0018, 0.1774, 0.0013], ["Te", 0.0016, 0.1766, 0.1288], ["Mo", 0.5043, 0.845, 0.0641], ["Te", 0.1686, 0.5103, 0.0011], ["Te", 0.1693, 0.5101, 0.1275], ["Mo", 0.5024, 0.3454, 0.0656], ["Te", 0.168, 0.0112, 0.0006], ["Te", 0.1686, 0.0111, 0.1289], ["Mo", 0.6683, 0.6774, 0.0648], ["Te", 0.3368, 0.3445, 0.001], ["Te", 0.3355, 0.3453, 0.129], ["Mo", 0.8347, 0.0108, 0.065], ["Te", 0.5028, 0.6776, 0.0003], ["Te", 0.5025, 0.6787, 0.1286], ["Mo", 0.6683, 0.1769, 0.0652], ["Te", 0.3363, 0.8448, 0.0006], ["Te", 0.3384, 0.8474, 0.1267], ["Mo", 0.8354, 0.511, 0.0657], ["Te", 0.5018, 0.179, 0.0023], ["Te", 0.5006, 0.1768, 0.1288], ["Mo", 0.0026, 0.8449, 0.0649], ["Te", 0.6693, 0.5095, 0.0016], ["Te", 0.6687, 0.5119, 0.129], ["Mo", 0.0009, 0.3433, 0.0649], ["Te", 0.6696, 0.0119, 0.0005], ["Te", 0.6683, 0.0099, 0.1291], ["Al", 0.7212, 0.0123, 0.5585], ["O", 0.2395, 0.709, 0.2239], ["O", 0.6434, 0.9761, 0.6171], ["Al", 0.0227, 0.2549, 0.3832], ["O", 0.6079, 0.0026, 0.8257], ["Al", 0.0758, 0.9728, 0.6292], ["O", 0.9031, 0.8823, 0.8678], ["Al", 0.3575, 0.1393, 0.5896], ["O", 0.0226, 0.4976, 0.2573], ["O", 0.4008, 0.1183, 0.5194], ["Al", 0.0117, 0.1869, 0.6408], ["O", 0.6777, 0.35, 0.388], ["O", 0.683, 0.6723, 0.7303], ["Al", 0.3148, 0.8316, 0.3542], ["O", 0.0885, 0.7482, 0.293], ["Al", 0.8487, 0.2961, 0.8317], ["O", 0.589, 0.5867, 0.9057], ["O", 0.367, 0.3635, 0.4709], ["Al", 0.3521, 0.7389, 0.5503], ["Al", 0.4, 0.2596, 0.5039], ["O", 0.2521, 0.9368, 0.3505], ["O", 0.5941, 0.4438, 0.6765], ["O", 0.2697, 0.5253, 0.6673], ["O", 0.5032, 0.1357, 0.6056], ["La", 0.6055, 0.8533, 0.3083], ["O", 0.0478, 0.604, 0.7342], ["O", 0.5053, 0.553, 0.8063], ["Al", 0.984, 0.0106, 0.3169], ["Al", 0.6003, 0.5054, 0.6173], ["Al", 0.5918, 0.247, 0.434], ["O", 0.7618, 0.3223, 0.5612], ["O", 0.5157, 0.7796, 0.7533], ["Al", 0.8824, 0.3439, 0.6604], ["O", 0.2181, 0.684, 0.5876], ["O", 0.132, 0.4016, 0.7329], ["O", 0.4781, 0.7275, 0.663], ["O", 0.1179, 0.0255, 0.2899], ["O", 0.8567, 0.5298, 0.4497], ["Al", 0.2508, 0.8459, 0.6132], ["O", 0.8466, 0.6373, 0.6729], ["O", 0.8226, 0.5528, 0.2311], ["Al", 0.5869, 0.6897, 0.7731], ["Al", 0.5907, 0.9838, 0.4165], ["La", 0.6389, 0.7725, 0.4774], ["Al", 0.3939, 0.8389, 0.2423], ["O", 0.7406, 0.877, 0.5521], ["La", 0.8122, 0.02, 0.8352], ["O", 0.8424, 0.1453, 0.5323], ["O", 0.7203, 0.9938, 0.4591], ["O", 0.7118, 0.6351, 0.581], ["O", 0.4938, 0.1795, 0.3135], ["O", 0.9592, 0.8469, 0.7742], ["O", 0.6457, 0.1437, 0.4452], ["Al", 0.108, 0.8891, 0.3138], ["O", 0.4531, 0.493, 0.6223], ["O", 0.3647, 0.8934, 0.5576], ["O", 0.9393, 0.2727, 0.3312], ["O", 0.9575, 0.8601, 0.341], ["O", 0.9899, 0.0979, 0.3693], ["Al", 0.6351, 0.5564, 0.3458], ["O", 0.3683, 0.2466, 0.6349], ["Al", 0.4053, 0.0665, 0.3578], ["Al", 0.7988, 0.1658, 0.4716], ["Al", 0.8008, 0.8004, 0.5913], ["O", 0.4321, 0.9267, 0.4593], ["O", 0.627, 0.5866, 0.469], ["O", 0.769, 0.6066, 0.8332], ["O", 0.1788, 0.291, 0.6428], ["Al", 0.5643, 0.1184, 0.8379], ["Al", 0.8425, 0.0197, 0.4106], ["Al", 0.7212, 0.5599, 0.711], ["O", 0.8974, 0.4552, 0.8172], ["O", 0.9539, 0.599, 0.5814], ["O", 0.3514, 0.3551, 0.7219], ["O", 0.6941, 0.2633, 0.8175], ["O", 0.2638, 0.7081, 0.7112], ["O", 0.0441, 0.4327, 0.5516], ["Al", 0.5416, 0.3152, 0.352], ["Al", 0.4429, 0.3053, 0.6889], ["O", 0.1512, 0.3976, 0.3998], ["Al", 0.8106, 0.1192, 0.3176], ["O", 0.524, 0.8075, 0.4154], ["O", 0.8457, 0.0052, 0.2939], ["O", 0.4754, 0.7261, 0.5773], ["O", 0.81, 0.8607, 0.4173], ["O", 0.6699, 0.7099, 0.3375], ["La", 0.2035, 0.434, 0.4974], ["O", 0.4796, 0.9589, 0.7333], ["O", 0.4705, 0.9659, 0.3676], ["Al", 0.5637, 0.1285, 0.2681], ["O", 0.786, 0.6107, 0.373], ["O", 0.2229, 0.9092, 0.7425], ["O", 0.967, 0.1577, 0.7015], ["Al", 0.0654, 0.5495, 0.5917], ["O", 0.7275, 0.029, 0.3711], ["Al", 0.6472, 0.2865, 0.6047], ["Al", 0.7369, 0.4393, 0.273], ["O", 0.3088, 0.2416, 0.5546], ["Al", 0.9557, 0.6929, 0.6292], ["O", 0.6586, 0.289, 0.2413], ["Al", 0.143, 0.5402, 0.3936], ["O", 0.9155, 0.2515, 0.6188], ["O", 0.4268, 0.0881, 0.8085], ["Al", 0.392, 0.0349, 0.7494], ["O", 0.4279, 0.1832, 0.7256], ["O", 0.9606, 0.4607, 0.3895], ["O", 0.8731, 0.3289, 0.4855], ["O", 0.3555, 0.6791, 0.4939], ["Al", 0.8912, 0.2988, 0.5546], ["Al", 0.7283, 0.433, 0.8153], ["La", 0.7635, 0.5067, 0.5258], ["O", 0.4494, 0.1864, 0.3996], ["O", 0.3935, 0.8918, 0.6459], ["La", 0.3674, 0.2617, 0.7967], ["O", 0.5942, 0.3864, 0.5809], ["O", 0.5157, 0.4381, 0.382], ["Al", 0.9781, 0.2673, 0.7431], ["O", 0.6808, 0.0989, 0.2867], ["O", 0.1153, 0.769, 0.6534], ["Al", 0.5916, 0.9417, 0.7682], ["Al", 0.9554, 0.4656, 0.454], ["O", 0.9545, 0.8257, 0.6029], ["O", 0.7625, 0.4798, 0.7534], ["O", 0.5885, 0.0268, 0.5409], ["La", 0.84, 0.8997, 0.7124], ["Al", 0.3793, 0.7695, 0.4429], ["O", 0.1326, 0.5504, 0.3304], ["Al", 0.4533, 0.0092, 0.5115], ["Al", 0.2406, 0.3838, 0.6955], ["O", 0.5729, 0.1311, 0.9001], ["O", 0.1176, 0.5447, 0.4583], ["Al", 0.3112, 0.3447, 0.6015], ["O", 0.1815, 0.1004, 0.7843], ["O", 0.2866, 0.4696, 0.5714], ["Al", 0.8269, 0.4918, 0.3845], ["Al", 0.5165, 0.4455, 0.445], ["Al", 0.845, 0.7698, 0.8194], ["Al", 0.5951, 0.8149, 0.6226], ["Al", 0.3817, 0.5885, 0.6207], ["Al", 0.1555, 0.6551, 0.2811], ["O", 0.2651, 0.7131, 0.3978], ["Al", 0.9071, 0.4799, 0.754], ["Al", 0.5098, 0.9948, 0.6032], ["Al", 0.1534, 0.7591, 0.7147], ["Al", 0.1094, 0.9638, 0.7513], ["O", 0.4424, 0.9979, 0.2418], ["O", 0.7207, 0.8025, 0.8086], ["O", 0.9226, 0.1821, 0.433], ["Al", 0.1503, 0.5422, 0.6996], ["O", 0.5599, 0.3367, 0.4755], ["O", 0.328, 0.7733, 0.3007], ["O", 0.2247, 0.9861, 0.6054], ["Al", 0.4242, 0.8055, 0.701], ["O", 0.8363, 0.4496, 0.3194], ["O", 0.8974, 0.3468, 0.7239], ["O", 0.9993, 0.0554, 0.6131], ["O", 0.6119, 0.4375, 0.3049], ["O", 0.9308, 0.2317, 0.8022], ["O", 0.7337, 0.3188, 0.6552], ["Al", 0.6024, 0.5414, 0.8486], ["O", 0.0328, 0.4913, 0.6511], ["O", 0.5191, 0.812, 0.2403], ["O", 0.8266, 0.2054, 0.8841], ["O", 0.0612, 0.9634, 0.6917], ["Al", 0.9715, 0.4321, 0.3194], ["Al", 0.8191, 0.7696, 0.3711], ["O", 0.73, 0.8168, 0.6421], ["O", 0.7512, 0.0003, 0.7556], ["O", 0.5756, 0.3869, 0.8386], ["H", 0.8909, 0.6304, 0.2435], ["H", 0.7011, 0.2917, 0.2119], ["H", 0.9635, 0.5046, 0.2365], ["H", 0.2137, 0.6576, 0.1956], ["H", 0.7486, 0.1855, 0.9007], ["H", 0.6636, 0.6588, 0.9174], ["H", 0.5662, 0.2006, 0.9122], ["H", 0.9838, 0.9086, 0.8818]]}, "structure_after_r2scan": {"lattice_angstrom": [[12.271, 0.0, 0.0], [-6.135, 10.627, 0.0], [0.0, 0.0, 28.13]], "sites_fractional": [["Mo", 0.153, 0.687, 0.0616], ["Te", 0.8186, 0.3538, 0.9992], ["Te", 0.8195, 0.3516, 0.1263], ["Mo", 0.3185, 0.0216, 0.0621], ["Te", 0.9851, 0.6862, 0.9986], ["Te", 0.9894, 0.6887, 0.1269], ["Mo", 0.1528, 0.1863, 0.0624], ["Te", 0.819, 0.8528, 0.9992], ["Te", 0.8193, 0.8527, 0.1265], ["Mo", 0.3207, 0.5207, 0.0614], ["Te", 0.9863, 0.1857, 0.9982], ["Te", 0.9866, 0.1862, 0.1267], ["Mo", 0.4891, 0.8537, 0.0619], ["Te", 0.1522, 0.5193, 0.9978], ["Te", 0.1531, 0.519, 0.1244], ["Mo", 0.4871, 0.3549, 0.0636], ["Te", 0.1519, 0.0199, 0.9981], ["Te", 0.1528, 0.0205, 0.1269], ["Mo", 0.6517, 0.6848, 0.0626], ["Te", 0.3211, 0.3533, 0.9984], ["Te", 0.3191, 0.3546, 0.1265], ["Mo", 0.8199, 0.0208, 0.0627], ["Te", 0.4874, 0.6869, 0.9976], ["Te", 0.4857, 0.6858, 0.1262], ["Mo", 0.6518, 0.1847, 0.0626], ["Te", 0.3212, 0.855, 0.998], ["Te", 0.3222, 0.8561, 0.1241], ["Mo", 0.8209, 0.521, 0.0639], ["Te", 0.4856, 0.1893, 0.0], ["Te", 0.4851, 0.186, 0.1268], ["Mo", 0.9874, 0.8538, 0.0626], ["Te", 0.6547, 0.5182, 0.9998], ["Te", 0.6535, 0.5208, 0.1277], ["Mo", 0.9857, 0.3513, 0.0621], ["Te", 0.6545, 0.0203, 0.9981], ["Te", 0.6531, 0.0191, 0.127], ["Al", 0.7227, 0.0104, 0.5598], ["O", 0.2444, 0.7063, 0.224], ["O", 0.645, 0.9751, 0.6183], ["Al", 0.0284, 0.2512, 0.3843], ["O", 0.6065, 0.001, 0.8268], ["Al", 0.0774, 0.9721, 0.6298], ["O", 0.9045, 0.8828, 0.8679], ["Al", 0.3586, 0.1376, 0.5899], ["O", 0.0282, 0.4936, 0.2581], ["O", 0.4022, 0.1161, 0.52], ["Al", 0.0132, 0.185, 0.6412], ["O", 0.6835, 0.3482, 0.3889], ["O", 0.6857, 0.6712, 0.7295], ["Al", 0.3205, 0.8277, 0.3541], ["O", 0.0956, 0.7447, 0.2943], ["Al", 0.8486, 0.2952, 0.8322], ["O", 0.591, 0.6041, 0.9025], ["O", 0.3725, 0.363, 0.4713], ["Al", 0.3545, 0.7373, 0.5513], ["Al", 0.4049, 0.2589, 0.5047], ["O", 0.2591, 0.9342, 0.3508], ["O", 0.5947, 0.4412, 0.677], ["O", 0.271, 0.5233, 0.6681], ["O", 0.5049, 0.1344, 0.6056], ["La", 0.6156, 0.8508, 0.3047], ["O", 0.0483, 0.6015, 0.7348], ["O", 0.5084, 0.5524, 0.8049], ["Al", 0.9911, 0.008, 0.318], ["Al", 0.6027, 0.5043, 0.6178], ["Al", 0.5974, 0.2444, 0.4346], ["O", 0.7633, 0.3209, 0.5607], ["O", 0.5205, 0.7813, 0.7532], ["Al", 0.8834, 0.3415, 0.6609], ["O", 0.2209, 0.6814, 0.5887], ["O", 0.1311, 0.3989, 0.7333], ["O", 0.4796, 0.7259, 0.664], ["O", 0.1237, 0.0218, 0.2904], ["O", 0.8623, 0.5274, 0.4507], ["Al", 0.2526, 0.8445, 0.614], ["O", 0.8468, 0.629, 0.6722], ["O", 0.8288, 0.5462, 0.2305], ["Al", 0.59, 0.6893, 0.7722], ["Al", 0.5959, 0.9797, 0.4164], ["La", 0.6418, 0.7686, 0.4788], ["Al", 0.3965, 0.8361, 0.2426], ["O", 0.7423, 0.8754, 0.5535], ["La", 0.81, 0.0185, 0.8389], ["O", 0.8433, 0.1424, 0.5331], ["O", 0.7244, 0.99, 0.4596], ["O", 0.7144, 0.6347, 0.5817], ["O", 0.5033, 0.1771, 0.3143], ["O", 0.9625, 0.8446, 0.7742], ["O", 0.6514, 0.1406, 0.4449], ["Al", 0.1145, 0.886, 0.3144], ["O", 0.4554, 0.492, 0.6228], ["O", 0.3645, 0.8909, 0.5583], ["O", 0.9445, 0.2696, 0.3326], ["O", 0.9651, 0.8574, 0.3424], ["O", 0.9968, 0.095, 0.3703], ["Al", 0.6416, 0.5539, 0.3458], ["O", 0.3695, 0.2445, 0.6353], ["Al", 0.4128, 0.0634, 0.3582], ["Al", 0.8025, 0.1621, 0.4719], ["Al", 0.8034, 0.7999, 0.593], ["O", 0.4347, 0.9251, 0.46], ["O", 0.6336, 0.584, 0.4693], ["O", 0.7717, 0.6069, 0.8337], ["O", 0.1803, 0.29, 0.6431], ["Al", 0.5644, 0.1181, 0.8388], ["Al", 0.847, 0.0156, 0.4113], ["Al", 0.7227, 0.5575, 0.7111], ["O", 0.898, 0.4543, 0.8178], ["O", 0.9582, 0.5986, 0.5813], ["O", 0.3525, 0.3531, 0.722], ["O", 0.694, 0.2629, 0.818], ["O", 0.2652, 0.7063, 0.7122], ["O", 0.0458, 0.4304, 0.5521], ["Al", 0.5478, 0.3124, 0.3523], ["Al", 0.4437, 0.303, 0.6892], ["O", 0.1565, 0.3943, 0.4008], ["Al", 0.8161, 0.1161, 0.3185], ["O", 0.5273, 0.804, 0.4173], ["O", 0.8529, 0.0025, 0.2953], ["O", 0.4776, 0.7249, 0.5785], ["O", 0.8157, 0.8576, 0.418], ["O", 0.678, 0.7082, 0.3377], ["La", 0.2086, 0.432, 0.4982], ["O", 0.4809, 0.9578, 0.734], ["O", 0.4764, 0.9618, 0.3681], ["Al", 0.5703, 0.1254, 0.2681], ["O", 0.7921, 0.6077, 0.3733], ["O", 0.2252, 0.9085, 0.7427], ["O", 0.9679, 0.1561, 0.7018], ["Al", 0.0681, 0.547, 0.5924], ["O", 0.7326, 0.0244, 0.3715], ["Al", 0.649, 0.2849, 0.6045], ["Al", 0.7432, 0.435, 0.2729], ["O", 0.3118, 0.2412, 0.5547], ["Al", 0.9582, 0.6907, 0.6295], ["O", 0.6661, 0.2846, 0.2416], ["Al", 0.1494, 0.5377, 0.394], ["O", 0.9162, 0.249, 0.6192], ["O", 0.4275, 0.088, 0.8087], ["Al", 0.3935, 0.0338, 0.7497], ["O", 0.4302, 0.1814, 0.7255], ["O", 0.9676, 0.4612, 0.39], ["O", 0.8785, 0.3255, 0.4854], ["O", 0.3603, 0.6786, 0.4951], ["Al", 0.8928, 0.297, 0.5544], ["Al", 0.73, 0.4337, 0.8166], ["La", 0.7674, 0.5068, 0.5261], ["O", 0.4556, 0.1838, 0.3999], ["O", 0.3951, 0.8903, 0.6467], ["La", 0.3718, 0.2611, 0.7971], ["O", 0.5965, 0.3855, 0.581], ["O", 0.5219, 0.4359, 0.3821], ["Al", 0.9771, 0.264, 0.744], ["O", 0.6866, 0.0942, 0.287], ["O", 0.1174, 0.7667, 0.654], ["Al", 0.5941, 0.9428, 0.769], ["Al", 0.9611, 0.4635, 0.4547], ["O", 0.9565, 0.8241, 0.604], ["O", 0.7624, 0.4777, 0.7542], ["O", 0.5891, 0.0233, 0.5418], ["La", 0.8416, 0.9012, 0.7149], ["Al", 0.3826, 0.7684, 0.444], ["O", 0.1394, 0.546, 0.3306], ["Al", 0.4539, 0.0065, 0.5123], ["Al", 0.2405, 0.3814, 0.6962], ["O", 0.5694, 0.1307, 0.9007], ["O", 0.1234, 0.5416, 0.4587], ["Al", 0.3137, 0.3432, 0.6021], ["O", 0.1835, 0.0997, 0.7848], ["O", 0.2895, 0.4686, 0.5718], ["Al", 0.8326, 0.489, 0.3849], ["Al", 0.5222, 0.4431, 0.445], ["Al", 0.8491, 0.7703, 0.8198], ["Al", 0.5972, 0.8137, 0.624], ["Al", 0.3837, 0.5873, 0.6219], ["Al", 0.1615, 0.6507, 0.2812], ["O", 0.2703, 0.7101, 0.3982], ["Al", 0.907, 0.4779, 0.7547], ["Al", 0.5112, 0.9932, 0.6043], ["Al", 0.1545, 0.757, 0.7156], ["Al", 0.1121, 0.9633, 0.7518], ["O", 0.4463, 0.9948, 0.2431], ["O", 0.7259, 0.8035, 0.8069], ["O", 0.9267, 0.1775, 0.4337], ["Al", 0.1515, 0.5406, 0.7004], ["O", 0.564, 0.3339, 0.4758], ["O", 0.3335, 0.7685, 0.3008], ["O", 0.2259, 0.9842, 0.606], ["Al", 0.4259, 0.8046, 0.7019], ["O", 0.8417, 0.4452, 0.3198], ["O", 0.8965, 0.3438, 0.7248], ["O", 0.0027, 0.0554, 0.6125], ["O", 0.6192, 0.4347, 0.3052], ["O", 0.9319, 0.2306, 0.8036], ["O", 0.7351, 0.3165, 0.655], ["Al", 0.6046, 0.5442, 0.8485], ["O", 0.0339, 0.4884, 0.6518], ["O", 0.522, 0.8094, 0.2389], ["O", 0.825, 0.2059, 0.8849], ["O", 0.062, 0.9629, 0.6923], ["Al", 0.9775, 0.4293, 0.32], ["Al", 0.8254, 0.7666, 0.3719], ["O", 0.733, 0.8173, 0.6436], ["O", 0.7545, 0.0038, 0.7577], ["O", 0.5776, 0.3886, 0.8403], ["H", 0.8966, 0.6258, 0.2417], ["H", 0.706, 0.2894, 0.2112], ["H", 0.9691, 0.4979, 0.2364], ["H", 0.2159, 0.6595, 0.1947], ["H", 0.7481, 0.1881, 0.9018], ["H", 0.6692, 0.6645, 0.9168], ["H", 0.5562, 0.1968, 0.9125], ["H", 0.9825, 0.9079, 0.8842]]}, "definitions": "The barrier for holes is the channel's valence edge less the insulator's, and that for electrons is the insulator's conduction edge less the channel's. By our own rule, the glass's valence edge passes over one filled level for every 20 anions, which in oxides usually puts it 0.2 to 0.7 eV under the highest, and with nitrogen can put it further. Its conduction edge passes over up to as many empty levels that are spread over fewer than ten atoms.", "run_times": ["r²SCAN and HSE06 on the channel in our DFT code, 2 runs (3 to 12 atoms): 17 to 235 s each on 16 vCPUs (AMD EPYC, Intel Xeon).", "melt, quench and vibrations of the glass with PET-MAD, 6 runs (120 atoms): 2,777 to 2,895 s each on 4 vCPUs (AMD EPYC).", "r²SCAN relaxation of the glass in our DFT code, 6 runs (120 atoms): 106 to 367 s each on 16 vCPUs (AMD EPYC, Intel Xeon).", "levels of the glass in our DFT code, once with HSE06 and twice with dielectric-dependent PBE0, 6 runs (120 atoms): 172 to 497 s each on 16 vCPUs (AMD EPYC, Intel Xeon).", "melt and quench of the film with PET-MAD, 16 runs (177 atoms): 2,687 to 3,466 s each on 4 vCPUs (AMD EPYC).", "relaxation of the sheet on the film with PET-MAD and D3, 16 runs (213 atoms): 375 to 1,069 s each on 4 vCPUs (AMD EPYC, Intel Xeon).", "r²SCAN+rVV10 relaxation of the stack in our DFT code, 16 runs (213 atoms): 80 to 313 s each on 16 vCPUs (AMD EPYC, Intel Xeon)."]}